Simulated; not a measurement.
{"formula": "Mn2AuBr8", "space_group": "C2/m", "property": "orbital make-up of the electronic states", "method": {"name": "r²SCAN+U+rVV10 (U = 1.7 eV on Mn), with Löwdin's projections of the states", "program": "our DFT code", "known_error": "In our tests on eleven compounds of Cr to Ni, VASP's U, which acts on other orbitals than our DFT code's, gave the d states 1 to 9 points more of the valence edge, in one made the lowest empty state another band's, and moved the d states' centre up by up to 0.4 eV and the anion's p down by up to 0.6 in the five where those were compared, while another choice of orbitals often changes a share by 10 to 60% of itself."}, "notes": ["Our DFT code projects the states on free atoms' orbitals, made orthogonal by Löwdin's method, and our own script averages over energy, so counts and shares are approximate.", "A shell's centre is the mean energy of the middle 80% of its filled states, over all its element's atoms, and its marks are the means around their 10% and 90% points. Its count includes its share of the bonds, so a formally empty shell has one too.", "Energies are from the Fermi level, and states are counted down to −12 eV, or −17 for Br 4p. A shell may have gaps between its marks, so its centre is a mean and needn't be a level. Weight in a distant band can pull a mark far out, and the centre too.", "The U lowers the filled states of the shell that it acts on and raises the empty ones, so these figures depend on its size.", "Densities of states are of both spins, and are converged to about 5%, except beside narrow peaks and in dips. Those at the Fermi level are averaged over about 0.1 eV, so beside a steep edge they take in its tail.", "The rest of the states lies in shells that aren't named, such as most elements' outer s, or in no orbital, as between the atoms. Most metals' empty p shells aren't projected on, so their neighbours' counts and shares take in part of that weight.", "These states are calculated without spin–orbit coupling, which would split Au 5d and Br 4p.", "The remaining notes are on the crystal's structure and ground state.", "r²SCAN+U+rVV10 can choose the wrong magnetic order, or give one to a crystal that really has none."], "caution": "The crystal's structure or ground state is in some doubt; see the notes after the results.", "structure": {"cell": {"a": 11.549, "b": 7.099, "c": 10.576, "beta": 130.43}, "sites": [["Mn", "4i", 0.0848, 0, 0.3962], ["Au", "2a", 0, 0, 0], ["Br", "4i", 0.1792, 0, 0.6894], ["Br", "4i", 0.3428, 0, 0.4845], ["Br", "8j", -0.0249, 0.242, 0.1462]], "relaxed_in": "r²SCAN+U+rVV10 (U = 1.7 eV on Mn)", "starting_structure": "a calculated one from the Alexandria database"}, "values": {"filled_shells": {"Mn 3d": {"electrons_per_atom": 5.2, "centre_eV": -3.87, "lower_mark_eV": -4.7, "upper_mark_eV": -1.8}, "Au 5d": {"electrons_per_atom": 9.2, "centre_eV": -4.55, "lower_mark_eV": -6.1, "upper_mark_eV": -2.4}, "Br 4p": {"electrons_per_atom": 5.4, "centre_eV": -2.31, "lower_mark_eV": -4.7, "upper_mark_eV": -0.8}}, "states_at_the_fermi_level_per_eV_per_atom": 0.23, "mean_states_per_eV_per_atom_in_ranges_from_the_fermi_level": {"−1.5 to 0 eV": 0.91, "−0.3 to 0 eV": 0.29, "0 to 0.3 eV": 0.21, "0 to 1.5 eV": 0.18}, "shares_at_the_fermi_level_percent": {"Br 4p": 75, "Mn 3d": 22, "Au 5d": 1, "the rest": 2}, "states_at_the_fermi_level_per_eV_per_atom_of_its_element": {"Mn 3d": 0.28, "Au 5d": 0.018, "Br 4p": 0.23}}, "ground_state": {"method": "r²SCAN+U+rVV10", "program": "our DFT code", "energy_above_hull_meV_per_atom": 93, "magnetic_order": "ferromagnetic", "kind_of_order_is_decided_in_this_method": false}, "notes_on_the_results": {"notes": ["Within 1.5 eV of the Fermi level the density of states, per eV and atom and averaged over about 0.1 eV, is highest (1.66) at −0.95 eV. It stays above half of that from −2.73 to −0.63 eV, which reaches beyond those 1.5 eV. Within 1.5 eV of the Fermi level it is lowest (0.000) at the upper end of that range.", "The remaining notes are on the crystal's structure and ground state.", "The crystal's relaxation moved far from the starting structure.", "The magnetic order is undecided, since the lowest states are too close to rank with confidence.", "The electrons with a U may settle in several states, and this is the lowest that a search found in this cell.", "The crystal comes out as a metal with its U, which suits insulators: a U favours moments, and an order of charges or orbitals that would open a gap can be missed."]}, "run_times": {"this_property": ["Our DFT code, r²SCAN+U+rVV10 single point with density of states (11 atoms, 7×7×7 k-mesh, 12×12×12 k-mesh for the density of states, spin-polarised): 5.7 min on 16 vCPUs (Intel Xeon)."]}}